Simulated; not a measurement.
{"formula": "CaSnO3", "space_group": "Imma", "property": "Mössbauer parameters", "of": {"nucleus": "119Sn"}, "method": {"name": "r²SCAN", "program": "dft", "known_error": "In our tests its isomer shifts missed 27 measured ones by 0.12 mm/s on average, and its splittings were typically a quarter off, and too large for tin(II)."}, "notes": ["The parameters are for atoms at rest. Velocities are for the γ ray of 23.87 keV. The splitting has the sign of eQVzz, for the excited level's tabulated quadrupole moment Q of −132 mb (Stone, IAEA, INDC(NDS)-0833, 2021).", "The isomer shift is against CaSnO₃ or SnO₂, from the density at the nucleus by a straight line that is fitted to the measured shifts of 27 sites. How well it ranks similar crystals hasn't been tested.", "Spin–orbit coupling is left out, which can move the gradients at and beside Sn. In our tests it moved some heavy elements' by next to nothing, and Bi's in Bi₂Se₃ by over half.", "The remaining notes are on the crystal's structure and ground state.", "The gap in r²SCAN is typically 20 to 30% too narrow, by our tests."], "values": {"sites": {"Sn": {"isomer_shift_mm_per_s": 0.03, "quadrupole_splitting_mm_per_s": 0.14, "Vzz_1e21_V_per_m2": -1.7, "asymmetry": 0.28, "Vzz_axis": "at 45° to its shortest bond (to O)"}}}, "structure": {"cell": {"a": 5.64, "b": 7.916, "c": 5.608}, "sites": [["Ca", "4e", 0, 0.25, 0.4782], ["Sn", "4a", 0, 0, 0], ["O", "4e", 0, 0.25, 0.8907], ["O", "8g", 0.25, 0.0618, 0.25]], "relaxed_in": "r²SCAN", "starting_structure": "a calculated one from the Open Quantum Materials Database"}, "ground_state": {"method": "r²SCAN", "program": "dft", "energy_above_hull_meV_per_atom": 30, "magnetic_order": "none"}, "notes_on_the_results": {"notes": ["By Löwdin's projections, Sn's valence shell holds 0.78 s and 1.52 p electrons, of which the p orbital along the axis of Vzz holds 0.51 electrons, and the two across it 0.51 each on average. These counts move charge from anions to cations, so they compare only between sites with like neighbours, and to about 0.03 electron. In our tests an imbalance of under 0.2 electron followed the gradient poorly. In a few test crystals an s electron was worth about +3.6 mm/s of shift, and a p electron −0.4.", "The remaining notes are on the crystal's structure and ground state.", "The crystal lies 30 meV per atom above another structure of this formula, a measured one (COD 9015404) in space group Pnma."]}, "run_times": {"this_property": ["r²SCAN single point with electric field gradients (10 atoms, 300 k-points): 8 s on 4 vCPUs (AMD EPYC).", "r²SCAN single point (10 atoms, 300 k-points): 12 s on 4 vCPUs (AMD EPYC).", "Together these used 80 vCPU-seconds."]}}